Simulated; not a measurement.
{"formula": "GaSe2", "space_group": "P1", "property": "electric field gradients and quadrupole couplings", "method": {"name": "r²SCAN+rVV10", "program": "dft", "known_error": "In our tests on 74 crystals, 83 quadrupole couplings of various elements lay typically 10% from the measured ones, and within 25% four times in five, though small ones can be far off."}, "notes": ["The gradients are for atoms at rest. Vzz is the tensor's principal value of largest size. A coupling is the size of eQVzz/h, for the isotope's tabulated quadrupole moment Q (Stone, IAEA, INDC(NDS)-0833, 2021). A site's number counts its element's sites in the structure's order."], "caution": "Some of these results are doubtful; see the notes after them.", "structure": {"cell": {"a": 3.849, "b": 6.041, "c": 6.901, "alpha": 69.54, "beta": 87.06, "gamma": 81.91}, "sites": [["Ga", "1a", 0, 0, 0], ["Ga", "1a", 0.324, 0.582, 0.739], ["Se", "1a", 0.1234, 0.9949, 0.6667], ["Se", "1a", 0.4014, 0.4863, 0.4292], ["Se", "1a", 0.4973, 0.8919, 0.2387], ["Se", "1a", 0.8427, 0.4184, 0.9709]], "relaxed_in": "r²SCAN+rVV10", "starting_structure": "a calculated one from the Alexandria database"}, "values": {"sites": {"Ga1": {"Vzz_1e21_V_per_m2": -7.01, "asymmetry": 0.46, "Vzz_axis": "towards a neighbouring Se", "isotope": "69Ga", "quadrupole_coupling_size_MHz": 29.0, "highest_NQR_line_MHz": 15.0}, "Ga2": {"Vzz_1e21_V_per_m2": -4.37, "asymmetry": 0.76, "Vzz_axis": "at 40° to its shortest bond (to Se)", "isotope": "69Ga", "quadrupole_coupling_size_MHz": 18.1, "highest_NQR_line_MHz": 9.87}, "Se1": {"Vzz_1e21_V_per_m2": -31.8, "asymmetry": 0.35}, "Se2": {"Vzz_1e21_V_per_m2": 61.2, "asymmetry": 0.91}, "Se3": {"Vzz_1e21_V_per_m2": 29.7, "asymmetry": 0.78}, "Se4": {"Vzz_1e21_V_per_m2": -15.1, "asymmetry": 0.22}}}, "ground_state": {"method": "r²SCAN+rVV10", "program": "dft", "energy_above_hull_meV_per_atom": 82, "magnetic_order": "none"}, "notes_on_the_results": {"notes": ["By Löwdin's projections, Ga1's p orbital along the axis of Vzz holds 0.62 electrons, and the two across it 0.55 each on average; Ga2's p orbital along the axis of Vzz holds 0.60 electrons, and the two across it 0.56 each on average. These counts move charge from anions to cations, so they compare only between sites with like neighbours, and to about 0.03 electron. In our tests an imbalance of under 0.2 electron followed the gradient poorly.", "Where the asymmetry is near 1, Vzz's sign and axis say little.", "The remaining notes are on the crystal's structure and ground state.", "At its size, the gap in r²SCAN+rVV10 is typically 20 to 40% too narrow, by our tests, and can be under half the real one."]}, "run_times": {"this_property": ["r²SCAN+rVV10 single point with electric field gradients (6 atoms, 280 k-points): 11 s on 16 vCPUs (AMD EPYC).", "r²SCAN+rVV10 single point (6 atoms, 280 k-points): 17 s on 16 vCPUs (AMD EPYC).", "Together these used 7.5 vCPU-minutes."]}}